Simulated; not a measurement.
{"title": "Inhibitor's displacement, on α-cristobalite SiO₂(101) with 4.9 single silanols per nm²: first SiMe₃(NMe₂) binds at O–H and loses NMe₂ as HNMe₂; and in this step ZrCp(NMe₂)₃ displaces the grafted silyl group, which leaves with NMe₂", "sort": "inhibitor's displacement", "process": "Steps of this sort occur in area-selective deposition. These molecules and this surface are one of many combinations that were calculated for comparison, and need not be a working process.", "equation": "O–SiMe₃* + ZrCp(NMe₂)₃ → O–Zr(C₅H₅)(NMe₂)₂* + SiMe₃(NMe₂)", "notation": "A star marks what is bound to the surface. The atoms before a grafted atom count the surface's hydrogens that its ligands have taken, and it may be bonded to more. Me is methyl, NMe₂ is dimethylamido and Cp is cyclopentadienyl.", "surface": "α-cristobalite SiO₂(101) with 4.9 single silanols per nm², carrying the product of O–H* + SiMe₃(NMe₂) → O–SiMe₃* + HNMe₂. Its Si atom is bonded to one O of the face's own", "molecules": ["SiMe₃(NMe₂), (dimethylamino)trimethylsilane (DMATMS)", "ZrCp(NMe₂)₃, (cyclopentadienyl)tris(dimethylamido)zirconium"], "series": [{"series": "on α-cristobalite SiO₂(101) with 4.9 single silanols per nm²: first SiMe₃(NMe₂) binds at O–H and loses NMe₂ as HNMe₂; and in this step a precursor of Zr displaces the grafted silyl group, which leaves with NMe₂", "what_changes": "the rest of the precursor", "here": "ZrCp(NMe₂)₃"}], "method": {"slab": "The slab was cut from the bulk crystal, with two sheets of tetrahedra. Its lowest layers are held at the bulk's places, and their cut bonds are capped with H. Its top was annealed with the learned potential PET-MAD-S 1.6, and r²SCAN+rVV10 then chose among several forms. The cell has r²SCAN+rVV10's own lattice constants. For this record DFT relaxed all but the 40 held atoms of the slab's 124 (Si₃₃C₃H₂₄O₆₄), in a periodic cell of 12.86 by 12.86 Å at 99° (1.63 nm²) that is 27.5 Å high.", "dft": "Plane-wave PAW DFT in our DFT code, with a cutoff of 540 eV (around which the plane waves fade out), the Γ point alone, Gaussian smearing of 0.01 eV and a dipole correction. Each gas is one molecule in a box, at the same cutoff. Structures were converged on r²SCAN+rVV10's own forces, to 0.03 eV/Å unless a doubt says otherwise, by our optimiser, in which a learned potential only chooses the next point. Each energy is then a single point with a search for lower electronic states, magnetic ones included. The values in HSE06-D3(BJ), rev-vdW-DF2, RPBE and ωB97M-V are such single points on r²SCAN+rVV10's structures, and not those methods' own minima or saddles. RPBE has no dispersion term, so can put a state that dispersion binds, as it does a large adsorbed molecule, far too high.", "search": "Paths were searched with the potential PET-MAD (PET-MAD-S 1.6, learned from r²SCAN without spin), with D3(BJ) added. From 2 choices of reacting atoms it relaxed 224 poses with the bonds half made, tried to climb from 35 of them to saddles, and drove the bonds from 20 other starts, and found 7 paths, repeats included. A second learned potential made 185 further searches for saddles and relaxed 200 poses of the adsorbed gas. The path that is given began as the second potential's proposal. 5 of the lowest paths were then tried in DFT. Each saddle has a negative curvature in DFT, and was followed down on both sides. A lower path, or another reaction altogether, may exist. Any barrier between the gas and the path's start wasn't searched for in DFT.", "zero_point_terms": "They are harmonic, from the vibrations of 10 atoms at and around the reacting bonds, with all the others held. Each is for r²SCAN+rVV10's own states, and needn't suit a method whose value is between others. None is given for a value whose free molecule isn't wholly among those atoms.", "warnings": "The optimiser's points go through the program's interface for dynamics, which can warn of a trajectory's energy whenever the search jumps to an unrelated structure. A real change of electronic state at a given structure shows against its single point, and is then listed as a doubt."}, "known_errors": ["This sort of step hasn't been checked against measurements. Where 17 of our saddles' energies from the gas were set against experiments, mostly for small molecules on silicon and metals, r²SCAN+rVV10 was off by 0.38 eV on average (70% of their mean size), and too low in 16. On the same structures the error was 0.30 eV (55%) in rev-vdW-DF2, 0.28 eV (51%) in RPBE.", "In 97 random steps of this kind, searched with one potential, a second search with twice the tries found a path more than 0.1 eV lower, or one with no barrier, in 16, where barriers averaged 0.9 eV. Three slower ones hadn't ended, and neither search can find a mechanism that wasn't among its routes.", "On our structures, mostly of non-metals, VASP's single points repeated 133 of r²SCAN+rVV10's barriers to 0.008 eV on average (1% of their mean size), and 159 reaction energies to 0.012 eV (1%). A finer k-mesh moved such values by under 0.01 eV on average (under 1%), and by 0.17 eV at most.", "Energies are electronic ones, extrapolated to no smearing, with no zero-point, thermal or entropy terms and no spin–orbit coupling. They hold for this slab and coverage, and the slab's size wasn't varied for this case."], "doubts": ["Some of these results are doubtful; see the notes after them."], "reacting_bonds": {"site_and_mechanism": "across the silyl group's Si–O bond", "bonds_to_form": ["Zr125–O98", "Si112–N146"], "bonds_to_break": ["Si112–O98"], "bonds_free_to_break_or_stay": ["Zr125–N146"]}, "outcome": "Three saddles were found on the path.", "values": [{"quantity": "barrier", "definition": "The energy of saddle 1 less that of the adsorbed complex. It's the path's largest rise from a minimum to a later saddle. The path itself starts 0.19 eV above the latter, and no barrier between those two was calculated.", "eV": {"r²SCAN+rVV10": 2.19, "HSE06-D3(BJ)": 2.3, "rev-vdW-DF2": 2.27, "RPBE": 2.77, "ωB97M-V": 2.11}, "agreement": "The slab's 4 methods with dispersion span 0.19 eV, or 9% of r²SCAN+rVV10's value.", "zero_point_term_to_add_eV": {"r²SCAN+rVV10": -0.04}}, {"quantity": "saddle's energy from the gas", "definition": "The energy of saddle 1 less that of the reactants apart. It's negative where the saddle lies below the gas's level.", "eV": {"r²SCAN+rVV10": 0.99, "HSE06-D3(BJ)": 1.08, "rev-vdW-DF2": 1.24, "RPBE": 3.29, "ωB97M-V": 0.9}, "agreement": "The slab's 4 methods with dispersion agree on the sign, and span 0.34 eV, or 34% of r²SCAN+rVV10's value. RPBE, without dispersion, has the same sign as r²SCAN+rVV10."}, {"quantity": "reverse barrier", "definition": "The energy of saddle 1 less that of the path's end. It's the largest such rise on the way back from the path's end.", "eV": {"r²SCAN+rVV10": 0.79, "HSE06-D3(BJ)": 0.76, "rev-vdW-DF2": 0.79, "RPBE": 0.66, "ωB97M-V": 0.87}, "agreement": "The slab's 4 methods with dispersion span 0.11 eV, or 14% of r²SCAN+rVV10's value.", "zero_point_term_to_add_eV": {"r²SCAN+rVV10": -0.03}}, {"quantity": "largest rise", "definition": "Each method's own largest rise from one state to a later one, between the reactants and the products, among the states that it calculated. In r²SCAN+rVV10 it's from the adsorbed complex to saddle 1.", "eV": {"r²SCAN+rVV10": 2.19, "HSE06-D3(BJ)": 2.3, "rev-vdW-DF2": 2.27, "RPBE": 3.29, "ωB97M-V": 2.11}, "agreement": "The slab's 4 methods with dispersion span 0.19 eV, or 9% of r²SCAN+rVV10's value.", "zero_point_term_to_add_eV": {"r²SCAN+rVV10": -0.04}}, {"quantity": "adsorption energy", "definition": "The energy of the adsorbed complex less that of the reactants apart. It's negative where the gas binds, before it reacts. Only places near the reacting sites were searched.", "eV": {"r²SCAN+rVV10": -1.19, "HSE06-D3(BJ)": -1.23, "rev-vdW-DF2": -1.04, "RPBE": 0.52, "ωB97M-V": -1.21}, "agreement": "The slab's 4 methods with dispersion agree on the sign, and span 0.19 eV, or 16% of r²SCAN+rVV10's value. RPBE, without dispersion, has the opposite sign to r²SCAN+rVV10."}, {"quantity": "reaction energy", "definition": "The energy of the products apart less that of the reactants apart. It's negative where the step releases energy. The surface after was relaxed from this path's end, and may not be in its lowest form.", "eV": {"r²SCAN+rVV10": -0.68, "HSE06-D3(BJ)": -0.71, "rev-vdW-DF2": -0.63, "RPBE": -0.13, "ωB97M-V": -0.71}, "agreement": "The slab's 4 methods with dispersion agree on the sign, and span 0.08 eV, or 12% of r²SCAN+rVV10's value. RPBE, without dispersion, has the same sign as r²SCAN+rVV10."}, {"quantity": "reaction energy to the lowest product found", "definition": "The same equation's energy, to the lowest product of a separate search over sites and conformers, which a learned potential proposed and DFT relaxed. No path to that product was calculated. This case's series take this value. Its route or site, before it relaxed: across the silyl group's Si–O bond. In it O98 is bonded to Si74 and Zr125.", "eV": {"r²SCAN+rVV10": -0.82, "HSE06-D3(BJ)": -0.83, "rev-vdW-DF2": -0.75, "RPBE": -0.21, "ωB97M-V": -0.85}, "agreement": "The slab's 4 methods with dispersion agree on the sign, and span 0.10 eV, or 12% of r²SCAN+rVV10's value. RPBE, without dispersion, has the same sign as r²SCAN+rVV10."}, {"quantity": "reaction energy before anything leaves", "definition": "The energy of the path's end less that of the reactants apart.", "eV": {"r²SCAN+rVV10": 0.21, "HSE06-D3(BJ)": 0.31, "rev-vdW-DF2": 0.45, "RPBE": 2.63, "ωB97M-V": 0.03}, "agreement": "The slab's 4 methods with dispersion agree on the sign, and span 0.42 eV, or 200% of r²SCAN+rVV10's value. RPBE, without dispersion, has the same sign as r²SCAN+rVV10."}, {"quantity": "desorption energy of what leaves", "definition": "The energy of the products apart less that of the path's end. It includes the surface's relaxation afterwards, and no barrier to it was searched for.", "eV": {"r²SCAN+rVV10": -0.89, "HSE06-D3(BJ)": -1.03, "rev-vdW-DF2": -1.08, "RPBE": -2.75, "ωB97M-V": -0.74}, "agreement": "The slab's 4 methods with dispersion agree on the sign, and span 0.34 eV, or 38% of r²SCAN+rVV10's value. RPBE, without dispersion, has the same sign as r²SCAN+rVV10."}], "notes": ["Where two minima follow each other on the path, the saddle between them wasn't located. They can differ in conformation or in bonding.", "No rate is given, since the barrier or the vibrations that were calculated don't support one."], "states": {"about": "All of these are r²SCAN+rVV10's, unless a key names another method. An atom's number is its place in the cell, and a bonded neighbour is any atom within about 1.3 times the sum of the covalent radii, which at a saddle can be a mere contact. Energies count from the surface before the step, with any arriving gas far away. An imaginary wavenumber is from DFT's curvature along a direction that the optimiser's model gave, so its size is a lower limit. A slab's gap and edges are those of the whole thin slab at its k-points, surface states and underside included, so they aren't the material's own. Where a molecule has no bound empty level, its LUMO is a state of its box. The dipole is the whole cell's, and is positive where its positive end is on top.", "in_order": [{"state": "the surface before the step", "is": "a minimum", "lengths_Å": {"Si112–O98": 1.67}, "bonded_neighbours_Å": {"O98": "Si74 1.60, Si112 1.67", "Si112": "O98 1.67, C121 1.86, C117 1.86, C113 1.86"}, "bader_charges_e": {"O98": -1.69, "Si112": 3.05}, "gap_eV": {"r²SCAN+rVV10": 5.97, "HSE06-D3(BJ)": 6.82}, "band_edges_from_the_vacuum_eV": {"r²SCAN+rVV10": {"highest_filled": -7.32, "lowest_empty": -1.35}, "HSE06-D3(BJ)": {"highest_filled": -7.99, "lowest_empty": -1.17}}, "dipole_e_Å": 0.13}, {"state": "the arriving gas", "is": "a molecule of ZrC₁₁H₂₃N₃", "lengths_Å": {"Zr125–N146": 2.07}, "bonded_neighbours_Å": {"Zr125": "N155 2.06, N137 2.06, N146 2.07, C129 2.54, C130 2.56, C128 2.57, C127 2.59, C126 2.59", "N146": "C145 1.44, C147 1.45, Zr125 2.07"}, "bader_charges_e": {"Zr125": 2.31, "N146": -1.25}, "homo_lumo_gap_eV": {"r²SCAN+rVV10": 3.54, "HSE06-D3(BJ)": 4.41}}, {"state": "the adsorbed complex", "is": "a minimum off the path, the lowest that was found with the gas whole, which may lie at another site", "energy_eV": -1.19, "lengths_Å": {"Zr125–N146": 2.05, "N137–H109": 1.65, "Zr125–H109": 2.87}, "bonded_neighbours_Å": {"H109": "O105 1.02", "Zr125": "N155 2.04, N146 2.05, N137 2.14, C130 2.53, C126 2.54, C129 2.56, C128 2.57, C127 2.58, C156 2.85", "N137": "C138 1.46, C136 1.46, Zr125 2.14", "N146": "C145 1.45, C147 1.45, Zr125 2.05"}, "bader_charges_e": {"H109": 0.61, "Zr125": 2.3, "N137": -1.26, "N146": -1.24, "sum over the atoms from the gas": 0.13}, "gap_eV": {"r²SCAN+rVV10": 3.81, "HSE06-D3(BJ)": 4.72}, "dipole_e_Å": 0.76}, {"state": "the path's start", "is": "a minimum", "energy_eV": -1.0, "lengths_Å": {"Zr125–O98": 6.83, "Si112–N146": 5.69, "Si112–O98": 1.66, "Zr125–N146": 2.04}}, {"state": "saddle 1", "is": "a saddle", "energy_eV": 0.99, "lengths_Å": {"Zr125–O98": 4.16, "Si112–N146": 2.47, "Si112–O98": 1.7, "Zr125–N146": 2.24}, "angles_deg": {"Si112–O98–Zr125": 68, "N146–Zr125–O98": 37, "O98–Si112–N146": 80, "Zr125–N146–Si112": 110}, "imaginary_wavenumber_per_cm": 108, "bonded_neighbours_Å": {"O98": "Si74 1.60, Si112 1.70", "Si112": "O98 1.70, C121 1.88, C113 1.91, C117 1.91", "Zr125": "N137 2.04, N155 2.06, N146 2.24, C129 2.50, C128 2.51, C127 2.56, C130 2.58, C126 2.61, C136 2.86", "N146": "C147 1.46, C145 1.46, Zr125 2.24"}, "bader_charges_e": {"O98": -1.69, "Si112": 3.0, "Zr125": 2.29, "N146": -1.24}, "gap_eV": {"r²SCAN+rVV10": 3.87, "HSE06-D3(BJ)": 4.65}, "dipole_e_Å": 0.75}, {"state": "intermediate 1", "is": "a minimum", "energy_eV": 0.94, "lengths_Å": {"Zr125–O98": 4.16, "Si112–N146": 2.06, "Si112–O98": 1.74, "Zr125–N146": 2.32}}, {"state": "intermediate 2", "is": "a minimum", "energy_eV": 0.79, "lengths_Å": {"Zr125–O98": 4.91, "Si112–N146": 1.9, "Si112–O98": 2.0, "Zr125–N146": 2.35}}, {"state": "saddle 2", "is": "a saddle", "energy_eV": 0.8, "lengths_Å": {"Zr125–O98": 5.0, "Si112–N146": 1.88, "Si112–O98": 2.19, "Zr125–N146": 2.36}, "angles_deg": {"Si112–O98–Zr125": 43, "N146–Zr125–O98": 13, "O98–Si112–N146": 85, "Zr125–N146–Si112": 123}, "imaginary_wavenumber_per_cm": 57, "bonded_neighbours_Å": {"O98": "Si74 1.59, Si112 2.19", "Si112": "C113 1.87, C121 1.89, C117 1.93, N146 1.88, O98 2.19", "Zr125": "N137 2.03, N155 2.06, N146 2.36, C128 2.50, C127 2.51, C129 2.52, C130 2.55, C126 2.56, C145 2.85, C136 2.86", "N146": "C145 1.48, C147 1.49, Si112 1.88, Zr125 2.36"}, "bader_charges_e": {"O98": -1.61, "Si112": 2.99, "Zr125": 2.27, "N146": -1.44}, "gap_eV": {"r²SCAN+rVV10": 3.79, "HSE06-D3(BJ)": 4.68}, "dipole_e_Å": 1.14}, {"state": "intermediate 3", "is": "a minimum", "energy_eV": 0.31, "lengths_Å": {"Zr125–O98": 5.96, "Si112–N146": 1.83, "Si112–O98": 3.97, "Zr125–N146": 2.33}}, {"state": "intermediate 4", "is": "a minimum", "energy_eV": 0.52, "lengths_Å": {"Zr125–O98": 4.71, "Si112–N146": 1.83, "Si112–O98": 3.84, "Zr125–N146": 2.36}}, {"state": "saddle 3", "is": "a saddle", "energy_eV": 0.82, "lengths_Å": {"Zr125–O98": 3.17, "Si112–N146": 1.82, "Si112–O98": 4.15, "Zr125–N146": 2.47}, "angles_deg": {"Si112–O98–Zr125": 57, "N146–Zr125–O98": 75, "O98–Si112–N146": 55, "Zr125–N146–Si112": 113}, "imaginary_wavenumber_per_cm": 65, "bonded_neighbours_Å": {"O98": "Si74 1.57", "Si112": "N146 1.82, C113 1.86, C121 1.86, C117 1.87", "Zr125": "N155 2.01, N137 2.09, N146 2.47, C130 2.53, C129 2.53, C126 2.55, C128 2.57, C127 2.57, C156 2.86", "N146": "C147 1.48, C145 1.49, Si112 1.82, Zr125 2.47"}, "bader_charges_e": {"O98": -1.61, "Si112": 2.98, "Zr125": 2.29, "N146": -1.5}, "gap_eV": {"r²SCAN+rVV10": 3.11, "HSE06-D3(BJ)": 4.01}, "dipole_e_Å": 1.21}, {"state": "the path's end", "is": "a minimum", "energy_eV": 0.21, "lengths_Å": {"Zr125–O98": 2.16, "Si112–N146": 1.8, "Si112–O98": 4.25, "Zr125–N146": 2.69}, "bonded_neighbours_Å": {"O98": "Si74 1.60, Zr125 2.16", "Si112": "N146 1.80, C117 1.86, C113 1.87, C121 1.87", "Zr125": "N155 2.03, N137 2.15, N146 2.69, O98 2.16, C129 2.53, C130 2.55, C126 2.56, C128 2.57, C127 2.59", "N146": "C145 1.48, C147 1.48, Si112 1.80, Zr125 2.69"}, "bader_charges_e": {"O98": -1.57, "Si112": 2.99, "Zr125": 2.38, "N146": -1.48}, "gap_eV": {"r²SCAN+rVV10": 2.92, "HSE06-D3(BJ)": 3.8}, "dipole_e_Å": 0.62}, {"state": "the surface after the step", "is": "a minimum", "lengths_Å": {"Zr125–O98": 1.99}, "bonded_neighbours_Å": {"O98": "Si74 1.60, Zr125 1.99", "Zr125": "O98 1.99, N155 2.04, N137 2.11, C128 2.50, C129 2.51, C127 2.53, C130 2.58, C126 2.58"}, "bader_charges_e": {"O98": -1.53, "Zr125": 2.38}, "gap_eV": {"r²SCAN+rVV10": 3.62, "HSE06-D3(BJ)": 4.55}, "band_edges_from_the_vacuum_eV": {"r²SCAN+rVV10": {"highest_filled": -5.03, "lowest_empty": -1.41}, "HSE06-D3(BJ)": {"highest_filled": -5.59, "lowest_empty": -1.04}}, "dipole_e_Å": 0.52}, {"state": "the leaving gas", "is": "a molecule of SiC₅H₁₅N", "lengths_Å": {"Si112–N146": 1.73}, "bonded_neighbours_Å": {"Si112": "N146 1.73, C117 1.87, C121 1.87, C113 1.88", "N146": "C145 1.45, C147 1.45, Si112 1.73"}, "bader_charges_e": {"Si112": 3.02, "N146": -1.51}, "homo_lumo_gap_eV": {"r²SCAN+rVV10": 4.76, "HSE06-D3(BJ)": 5.13}}]}, "structures": {"about": "Positions in Å of the reacting groups and the atoms that hold them, with the vacuum along +z. The slab is periodic in its plane, so two bonded atoms may be printed a cell apart. The minima and saddles are r²SCAN+rVV10's.", "the path's start": "Si74 1.24 10.54 12.37; O98 1.34 11.11 13.88; Si112 0.60 10.78 15.33; C113 -0.79 12.00 15.55; H114 -0.43 12.99 15.25; H115 -1.63 11.71 14.91; H116 -1.15 12.04 16.58; C117 -0.04 9.03 15.33; H118 -0.44 8.76 16.31; H119 0.75 8.32 15.08; H120 -0.85 8.90 14.60; C121 1.93 11.00 16.62; H122 2.75 10.29 16.46; H123 1.55 10.84 17.63; H124 2.35 12.01 16.57; Zr125 3.50 4.15 17.58; C126 1.36 3.75 18.93; C127 2.06 2.52 18.97; C128 2.11 2.01 17.65; C129 1.44 2.92 16.80; C130 0.96 3.99 17.59; H131 1.16 4.39 19.77; H132 2.49 2.06 19.84; H133 2.58 1.09 17.34; H134 1.35 2.83 15.73; H135 0.42 4.86 17.23; C136 5.70 5.18 19.05; N137 4.41 4.59 19.36; C138 4.23 4.44 20.78; H139 5.81 6.17 19.51; H140 6.54 4.55 19.39; H141 5.82 5.33 17.97; H142 4.29 5.41 21.29; H143 5.00 3.80 21.22; H144 3.25 4.01 21.00; C145 2.72 5.91 15.38; N146 3.34 5.98 16.69; C147 3.43 7.33 17.16; H148 1.69 6.30 15.38; H149 3.29 6.47 14.64; H150 2.67 4.87 15.01; H151 4.04 7.95 16.48; H152 2.44 7.81 17.23; H153 3.89 7.36 18.15; C154 5.53 1.89 16.79; N155 4.94 3.14 16.34; C156 5.96 3.90 15.62; H157 6.44 2.05 17.38; H158 5.80 1.24 15.94; H159 4.83 1.33 17.42; H160 6.82 4.14 16.26; H161 6.35 3.33 14.77; H162 5.55 4.84 15.24", "saddle 1": "Si74 1.16 10.55 12.66; O98 1.17 10.78 14.24; Si112 1.05 11.62 15.71; C113 -0.36 12.75 15.12; H114 -0.15 13.14 14.13; H115 -1.29 12.17 15.08; H116 -0.51 13.59 15.81; C117 0.37 11.54 17.49; H118 0.44 12.58 17.84; H119 0.88 10.93 18.23; H120 -0.69 11.30 17.51; C121 2.58 12.72 15.83; H122 3.42 12.27 16.35; H123 2.32 13.61 16.42; H124 2.90 13.05 14.83; Zr125 0.58 8.22 17.47; C126 -1.93 8.91 17.23; C127 -1.89 7.53 17.52; C128 -1.26 6.87 16.44; C129 -0.90 7.85 15.49; C130 -1.32 9.11 15.97; H131 -2.35 9.68 17.85; H132 -2.26 7.05 18.41; H133 -1.08 5.81 16.35; H134 -0.39 7.70 14.55; H135 -1.23 10.04 15.44; C136 1.59 8.84 20.07; N137 0.29 8.68 19.44; C138 -0.76 9.06 20.34; H139 1.79 9.88 20.35; H140 1.66 8.23 20.99; H141 2.40 8.51 19.41; H142 -0.70 10.12 20.61; H143 -0.70 8.48 21.28; H144 -1.74 8.87 19.90; C145 2.65 8.73 15.39; N146 2.10 9.53 16.48; C147 3.24 9.89 17.33; H148 3.23 9.37 14.71; H149 3.30 7.93 15.75; H150 1.85 8.29 14.79; H151 3.70 9.01 17.81; H152 4.03 10.36 16.74; H153 2.95 10.60 18.11; C154 1.86 5.67 18.79; N155 1.62 6.44 17.59; C156 1.86 5.62 16.41; H157 2.91 5.34 18.85; H158 1.24 4.76 18.81; H159 1.63 6.24 19.68; H160 2.92 5.33 16.34; H161 1.27 4.69 16.44; H162 1.60 6.14 15.49", "saddle 2": "Si74 1.31 10.66 12.54; O98 1.74 11.10 14.00; Si112 1.07 11.40 16.06; C113 -0.60 11.70 15.28; H114 -0.49 12.51 14.55; H115 -0.95 10.84 14.71; H116 -1.36 11.98 16.00; C117 0.61 11.67 17.91; H118 0.26 12.70 18.02; H119 1.44 11.56 18.61; H120 -0.21 11.03 18.27; C121 2.41 12.74 16.05; H122 3.28 12.43 16.64; H123 2.01 13.61 16.57; H124 2.79 13.02 15.07; Zr125 0.53 8.18 17.87; C126 -1.91 8.83 18.28; C127 -1.71 7.52 18.79; C128 -1.45 6.67 17.70; C129 -1.46 7.45 16.52; C130 -1.75 8.79 16.88; H131 -2.14 9.71 18.86; H132 -1.75 7.23 19.83; H133 -1.25 5.61 17.75; H134 -1.30 7.08 15.52; H135 -1.86 9.61 16.20; C136 2.26 9.11 19.95; N137 0.84 8.89 19.75; C138 0.09 9.40 20.88; H139 2.51 10.17 20.05; H140 2.62 8.60 20.86; H141 2.85 8.70 19.12; H142 0.23 10.49 20.97; H143 0.43 8.94 21.81; H144 -0.97 9.20 20.77; C145 1.36 8.68 15.19; N146 1.58 9.61 16.31; C147 3.03 9.58 16.64; H148 2.17 8.75 14.46; H149 1.36 7.63 15.53; H150 0.42 8.88 14.69; H151 3.35 8.56 16.85; H152 3.62 9.95 15.80; H153 3.23 10.21 17.51; C154 2.36 5.89 18.98; N155 1.65 6.45 17.85; C156 1.56 5.45 16.79; H157 3.40 5.65 18.71; H158 1.89 4.95 19.32; H159 2.38 6.57 19.83; H160 2.55 5.23 16.37; H161 1.15 4.51 17.18; H162 0.91 5.77 15.97", "saddle 3": "Si74 1.12 10.69 12.61; O98 1.09 11.25 14.07; Si112 0.79 13.36 17.64; C113 -0.59 13.34 16.40; H114 -0.88 14.38 16.21; H115 -0.30 12.88 15.45; H116 -1.48 12.82 16.77; C117 0.07 13.29 19.36; H118 -0.70 14.07 19.43; H119 0.80 13.47 20.14; H120 -0.42 12.33 19.56; C121 1.84 14.89 17.46; H122 2.73 14.87 18.08; H123 1.24 15.75 17.77; H124 2.13 15.05 16.42; Zr125 0.51 9.86 16.86; C126 -2.03 10.05 16.72; C127 -1.77 8.70 17.07; C128 -1.12 8.08 15.99; C129 -0.96 9.04 14.97; C130 -1.53 10.26 15.42; H131 -2.55 10.78 17.32; H132 -2.03 8.23 18.01; H133 -0.78 7.05 15.94; H134 -0.48 8.88 14.02; H135 -1.56 11.18 14.86; C136 1.40 8.97 19.72; N137 0.32 9.55 18.92; C138 -0.83 9.70 19.79; H139 1.66 9.61 20.57; H140 1.08 8.00 20.13; H141 2.29 8.81 19.12; H142 -0.57 10.30 20.67; H143 -1.18 8.72 20.17; H144 -1.66 10.19 19.29; C145 2.83 12.11 16.31; N146 1.83 11.88 17.39; C147 2.62 11.65 18.63; H148 3.44 12.99 16.52; H149 3.50 11.25 16.26; H150 2.34 12.19 15.34; H151 3.25 10.77 18.49; H152 3.28 12.50 18.83; H153 1.97 11.48 19.48; C154 1.96 7.04 17.12; N155 1.90 8.41 16.69; C156 2.74 8.66 15.52; H157 2.98 6.77 17.45; H158 1.70 6.35 16.30; H159 1.27 6.86 17.95; H160 3.80 8.67 15.80; H161 2.60 7.88 14.77; H162 2.49 9.61 15.04", "the path's end": "Si74 1.15 10.51 12.77; O98 1.13 10.60 14.37; Si112 0.52 13.44 17.47; C113 -0.84 13.57 16.19; H114 -1.10 14.63 16.10; H115 -0.48 13.21 15.22; H116 -1.72 13.01 16.48; C117 -0.22 13.04 19.13; H118 -0.97 13.81 19.34; H119 0.51 13.07 19.93; H120 -0.72 12.08 19.16; C121 1.39 15.09 17.65; H122 2.29 15.02 18.26; H123 0.71 15.77 18.17; H124 1.65 15.57 16.71; Zr125 0.64 9.78 16.30; C126 -1.82 10.08 16.96; C127 -1.53 8.73 17.25; C128 -1.26 8.07 16.03; C129 -1.39 9.02 14.99; C130 -1.75 10.26 15.56; H131 -2.09 10.84 17.68; H132 -1.50 8.27 18.23; H133 -0.98 7.04 15.91; H134 -1.19 8.83 13.95; H135 -1.92 11.17 15.02; C136 2.34 8.94 18.84; N137 1.07 9.47 18.39; C138 0.26 9.65 19.58; H139 2.84 9.60 19.57; H140 2.21 7.97 19.35; H141 3.03 8.78 18.01; H142 0.72 10.36 20.29; H143 0.14 8.71 20.13; H144 -0.74 10.03 19.35; C145 2.47 12.64 15.78; N146 1.68 12.18 16.95; C147 2.66 11.94 18.04; H148 3.02 13.56 16.02; H149 3.20 11.89 15.50; H150 1.82 12.77 14.92; H151 3.37 11.16 17.74; H152 3.24 12.85 18.25; H153 2.15 11.61 18.94; C154 1.65 6.83 16.61; N155 1.81 8.13 16.02; C156 3.02 8.18 15.24; H157 2.57 6.51 17.11; H158 1.41 6.07 15.85; H159 0.85 6.83 17.36; H160 3.91 8.08 15.89; H161 3.07 7.36 14.52; H162 3.12 9.12 14.70"}, "notes_on_the_results": {"doubts": ["The products apart lie below the path's end, so the surface or the molecule has rearranged, and the desorption energy is no plain binding energy.", "Another proposed path, which might be lower, came to nothing in DFT. The path has a hump, at which no saddle was found."]}, "run_times": ["search for the lowest product with the learned potential PET-MAD and D3(BJ), 2 runs (134 to 162 atoms): 604 to 890 s each on 16 vCPUs (AMD EPYC).", "first guesses at the step's saddles with the learned potential PET-MAD and D3(BJ), 2 runs (134 to 162 atoms): 273 to 1,616 s each on 16 vCPUs (AMD EPYC, Intel Xeon).", "relaxations with a learned potential, and not DFT, 3 runs (124 to 162 atoms): 37 to 65 s each on one shared H100.", "checks of the proposed structures with the learned potential PET-MAD and D3(BJ), 3 runs (134 to 162 atoms): 56 to 777 s each on 8 vCPUs (AMD EPYC, Intel Xeon).", "r²SCAN+rVV10 relaxation in our DFT code, with the learned potential PET-MAD choosing the steps, 17 runs (112 to 162 atoms): 32 to 455 s each on 16 vCPUs (AMD EPYC, Intel Xeon, Intel Xeon 6975P-C).", "r²SCAN+rVV10 single point in our DFT code, with a search for lower electronic states, 26 runs (112 to 162 atoms): 43 to 556 s each on 16 vCPUs (AMD EPYC, Intel Xeon, Intel Xeon 6975P-C).", "r²SCAN+rVV10 relaxation of a molecule in our DFT code, with the learned potential PET-MAD choosing the steps, 2 runs (22 atoms): 37 to 279 s each on 8 vCPUs (AMD EPYC, Intel Xeon).", "r²SCAN+rVV10 single point of a molecule in our DFT code, with a search for lower electronic states, 2 runs (22 atoms): 45 to 52 s each on 8 vCPUs (AMD EPYC).", "search for the step's paths with the learned potential PET-MAD and D3(BJ) (162 atoms): 9,552 s on 16 vCPUs (AMD EPYC).", "searches for saddles and their ends with a learned potential, and not DFT, 3 runs (162 atoms): 41 to 664 s each on one shared H100.", "turning groups about their bonds, with no energies: 3 s on 4 vCPUs (Intel Xeon).", "r²SCAN+rVV10 relaxation of a molecule in our DFT code, with the learned potential PET-MAD choosing the steps (38 atoms): 38 s on 16 vCPUs (AMD EPYC).", "r²SCAN+rVV10 single point of a molecule in our DFT code, with a search for lower electronic states (38 atoms): 39 s on 16 vCPUs (AMD EPYC).", "r²SCAN+rVV10 search for saddles and their ends in our DFT code, with the learned potential PET-MAD choosing the steps, 2 runs (162 atoms): 2,444 to 6,575 s each on 16 vCPUs (AMD EPYC).", "rev-vdW-DF2 single point in our DFT code, with a search for lower electronic states, 2 runs (124 to 140 atoms): 71 to 189 s each on 16 vCPUs (AMD EPYC).", "RPBE single point in our DFT code, with a search for lower electronic states, 2 runs (124 to 140 atoms): 34 to 67 s each on 16 vCPUs (AMD EPYC, AMD EPYC 9755).", "HSE06-D3(BJ) single point in our DFT code, with a search for lower electronic states (140 atoms): 210 s on 16 vCPUs (AMD EPYC).", "ωB97M-V single point in our DFT code, with a search for lower electronic states (140 atoms): 1,627 s on 16 vCPUs (Intel Xeon).", "rev-vdW-DF2 single point of a molecule in our DFT code, with a search for lower electronic states (38 atoms): 43 s on 16 vCPUs (Intel Xeon).", "RPBE single point of a molecule in our DFT code, with a search for lower electronic states (38 atoms): 23 s on 16 vCPUs (Intel Xeon).", "HSE06-D3(BJ) single point of a molecule in our DFT code, with a search for lower electronic states (38 atoms): 10 s on one H200.", "ωB97M-V single point of a molecule in our DFT code, with a search for lower electronic states (38 atoms): 20 s on one H200.", "rev-vdW-DF2 single point of a molecule in our DFT code, with a search for lower electronic states (22 atoms): 47 s on 8 vCPUs (AMD EPYC).", "RPBE single point of a molecule in our DFT code, with a search for lower electronic states (22 atoms): 17 s on 8 vCPUs (AMD EPYC).", "HSE06-D3(BJ) single point of a molecule in our DFT code, with a search for lower electronic states (22 atoms): 67 s on 16 vCPUs (AMD EPYC 9755).", "ωB97M-V single point of a molecule in our DFT code, with a search for lower electronic states (22 atoms): 177 s on 16 vCPUs (AMD EPYC 9755).", "HSE06-D3(BJ) single point in our DFT code, with a search for lower electronic states (124 atoms): 19 s on one H200.", "ωB97M-V single point in our DFT code, with a search for lower electronic states (124 atoms): 26 s on one H200.", "rev-vdW-DF2 single points on 6 structures in our DFT code, with a search for lower electronic states (162 atoms): 1,021 s on 16 vCPUs (Intel Xeon).", "RPBE single points on 6 structures in our DFT code, with a search for lower electronic states (162 atoms): 397 s on 16 vCPUs (Intel Xeon).", "HSE06-D3(BJ) single points on 6 structures in our DFT code, with a search for lower electronic states (162 atoms): 2,477 s on 16 vCPUs (Intel Xeon).", "ωB97M-V single points on 6 structures in our DFT code, with a search for lower electronic states (162 atoms): 5,443 s on 16 vCPUs (AMD EPYC).", "r²SCAN+rVV10 force constants by finite differences in our DFT code, 8 runs (38 to 162 atoms): 183 to 1,898 s each on 16 vCPUs (AMD EPYC, Intel Xeon, Intel Xeon Platinum 8124M).", "r²SCAN+rVV10 force constants by finite differences in our DFT code (22 atoms): 423 s on 8 vCPUs (AMD EPYC)."]}